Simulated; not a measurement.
{"material": "amorphous SiO₂/largely crystalline HfO₂ with an oxide layer of 50% Ga and 50% Yb", "family": "dipole layers between amorphous silica and largely crystalline hafnia", "design": {"dopant": "Ga", "codopant": "Yb", "share": 50}, "added_cations_1e14_per_cm2": {"Ga": 3.63, "Yb": 3.63}, "method": "Learned potentials made this structure. NEP89 quenched the two films, and PET-MAD relaxed them, and then, with every mass set to 25 u, melted the middle of the stack at 5000 K, held it at 3200 K for 4.5 ps, cooled it to 1400 K in 9 ps and then to 100 K, and relaxed it. r²SCAN in VASP at 420 eV (PAW, Γ point, dipole correction) then relaxed it for up to 12 steps, towards 0.12 eV/Å. Atoms tagged 0 stayed where the potentials put them, and those tagged 2 moved as one body. A threshold shift is the vacuum step of a blank, which is the same stack with a layer of HfO₂, less this stack's. The learned potential is poor for open 4f shells, so it melted Lu in place of Yb, and only the DFT relaxation tells the two apart. There Yb is trivalent, with its 4f electrons held in the core, so their levels are left out of the gap. Our DFT code has no PAW file of Eu, Gd or Yb with 4f in the core, so VASP calculated these cells. The undoped ones are our DFT code's.", "check_against_measurements": "This method missed its check: for six elements, differences between mean shifts were 0.32 V off, where 0.25 was allowed and predicting no change gives 0.44. That supports a large change's direction, and not its size. The other quantities are unchecked. No measured shift was compared for Ga. No measured shift was compared for Yb.", "limits": "There is no silicon channel, gate metal or fixed charge, and the layer was put at the interface by hand. The potentials have no explicit long-range electrostatics. PET-MAD's energies favour large dipoles more than r²SCAN's do, so it probably exaggerates differences between layers. The slab's free faces can set its gap. The melt's height is fixed by an assumed volume for each oxide, which the added thickness mostly repeats.", "note": "This is one small glass. Its step scatters from glass to glass by 0.6 to 1.2 V, depending on the layer, so only the mean of many is a prediction. A state's shares are of its weight inside VASP's PAW spheres, and another division would give other shares.", "zero_of_the_shifts": "The blank only adds HfO₂ to HfO₂, which should shift nothing, yet its vacuum step lies 0.26 ± 0.05 V from that of the stack with no layer, for an unknown cause. So the zero of these shifts is unsure by about that much, and those from the blank were mostly more negative than the measured ones.", "threshold_shift_of_all_cells_V": {"mean": 0.029, "standard_error": 0.077, "cells": 128, "mean_from_the_stack_with_no_layer": 0.294}, "r2SCAN": {"vacuum_step_hafnia_less_silica_eV": -2.365, "slab_gap_eV": 3.821, "highest_filled_state_shares": {"Si": 0.01, "O": 0.97, "Hf": 0.0, "Ga": 0.0, "Yb": 0.02}, "lowest_empty_state_shares": {"Si": 0.0, "O": 0.17, "Hf": 0.73, "Ga": 0.08, "Yb": 0.01}, "threshold_shift_V": 0.856, "largest_force_left_eV_per_angstrom": 0.174, "dopants": {"Ga": {"effective_coordination_number": 4.26, "oxygen_bond_angstrom": 1.904, "share_of_its_oxygens_on_Si": 0.29, "share_of_its_oxygens_on_Hf": 0.59}, "Yb": {"effective_coordination_number": 5.22, "oxygen_bond_angstrom": 2.223, "share_of_its_oxygens_on_Si": 0.4, "share_of_its_oxygens_on_Hf": 0.55}}, "Si_O_Si_bridges": 41, "oxygens_on_one_Si": 14, "O_O_bonds": 0}, "structure_from_the_learned_potentials": {"cell_angstrom": [10.5, 10.5, 29.0], "elements": "Si O O O O O O Si O Si O O Si O Si Si O O O O O O O Si O Si Si Si O Si O O Si O Si O O O Si Si O O O O O O Si Si O O O O O O Si Si O O O O O Si Si O O O O Si O Si O Si O Hf Hf O Hf Hf Hf O O Hf Hf O O Hf Hf O Hf O O O O O O O Hf O Hf Hf O O O Hf O O O O O O Hf O O Hf O O O Hf O O O Hf O O O Hf O Hf O O O O O O O Hf Hf O Hf Hf O O O O O O O Ga O O Ga Ga O Yb Yb O Ga Yb O O Yb O O O", "tags": "00010101010100010110011010101001110000010110100111100011001011001011111012222121222122121121212221111221221122111111122222211221112121211221211111111111111111111111", "positions_angstrom": [[4.192, 7.309, 6.35], [10.113, 2.678, 7.026], [5.676, 0.878, 5.228], [5.236, 8.824, 10.011], [7.445, 2.252, 6.734], [6.559, 5.633, 12.954], [2.158, 2.069, 6.505], [8.014, 5.433, 13.701], [2.629, 6.923, 6.123], [8.381, 8.444, 14.235], [1.363, 6.406, 8.451], [2.374, 7.211, 10.825], [7.486, 5.762, 8.685], [6.693, 7.176, 8.572], [5.198, 10.013, 6.048], [8.37, 0.279, 9.878], [8.448, 8.192, 6.484], [1.687, 1.885, 11.167], [8.72, 8.551, 12.616], [10.499, 6.681, 6.083], [5.989, 3.708, 5.361], [3.728, 5.638, 12.554], [10.397, 7.918, 10.45], [3.377, 1.341, 7.301], [0.701, 9.274, 12.63], [1.363, 6.176, 6.823], [7.895, 2.468, 15.057], [5.959, 2.256, 6.111], [2.955, 4.133, 15.308], [1.162, 3.162, 7.187], [6.44, 9.789, 7.069], [0.99, 3.785, 12.789], [1.008, 6.771, 10.014], [9.594, 10.423, 10.882], [8.837, 1.728, 7.331], [5.156, 6.067, 5.991], [8.263, 9.516, 8.887], [6.666, 4.734, 7.731], [5.213, 7.354, 9.188], [0.324, 5.168, 12.305], [4.788, 8.552, 5.444], [5.766, 3.416, 11.855], [4.932, 6.102, 10.151], [4.737, 2.256, 7.211], [7.012, 0.256, 10.738], [1.644, 3.34, 8.742], [6.424, 5.077, 6.137], [5.639, 9.931, 11.152], [5.614, 9.194, 12.561], [7.071, 9.127, 14.926], [3.799, 3.029, 10.185], [8.926, 6.031, 8.001], [8.643, 1.626, 8.939], [3.774, 10.405, 6.717], [4.568, 2.402, 11.464], [1.908, 2.456, 12.703], [4.245, 7.67, 7.948], [7.83, 5.786, 5.636], [4.685, 0.808, 11.307], [1.404, 4.589, 6.5], [7.618, 5.178, 10.166], [9.976, 9.024, 11.622], [8.938, 6.659, 6.491], [8.978, 0.225, 6.719], [9.561, 10.033, 17.768], [2.813, 1.052, 8.798], [0.499, 5.374, 10.711], [2.407, 2.314, 9.748], [1.725, 1.63, 14.082], [2.687, 6.826, 12.379], [9.282, 5.238, 12.733], [8.029, 9.513, 7.277], [7.852, 6.978, 19.968], [9.584, 1.523, 23.345], [4.336, 9.356, 22.244], [0.837, 7.917, 23.768], [6.085, 1.521, 23.345], [0.607, 3.09, 18.511], [9.584, 6.772, 23.344], [4.448, 9.489, 20.06], [2.586, 8.239, 21.951], [7.834, 9.359, 22.247], [2.585, 6.769, 23.341], [4.386, 4.288, 20.068], [0.832, 5.476, 23.71], [0.835, 4.105, 22.242], [9.664, 5.89, 19.593], [7.83, 5.479, 23.717], [2.545, 0.062, 19.689], [0.683, 9.599, 20.09], [7.836, 2.671, 23.771], [1.484, 7.136, 15.793], [6.085, 2.991, 21.956], [2.655, 9.234, 18.212], [7.836, 7.92, 23.772], [4.334, 7.917, 23.77], [7.834, 4.109, 22.245], [4.333, 6.85, 19.798], [7.82, 8.35, 18.478], [5.932, 0.339, 19.685], [7.875, 9.829, 19.999], [2.585, 2.989, 21.95], [4.333, 2.668, 23.77], [4.411, 8.181, 18.032], [7.83, 0.23, 23.72], [9.573, 0.27, 21.76], [4.615, 6.159, 15.123], [8.208, 6.813, 14.545], [0.837, 2.667, 23.769], [2.58, 0.265, 21.759], [2.676, 5.618, 19.531], [7.898, 4.059, 14.589], [1.012, 6.789, 19.317], [4.435, 3.015, 18.344], [0.791, 4.391, 20.124], [3.248, 6.486, 17.65], [0.791, 2.153, 16.645], [0.836, 9.355, 22.243], [9.584, 8.244, 21.956], [6.08, 0.268, 21.76], [0.832, 0.226, 23.712], [4.335, 4.106, 22.243], [2.582, 5.515, 21.758], [6.315, 1.821, 18.376], [6.122, 9.71, 18.002], [6.085, 6.769, 23.344], [6.079, 5.518, 21.758], [6.081, 5.758, 19.625], [9.55, 4.47, 18.141], [2.539, 3.921, 18.228], [4.335, 0.226, 23.715], [6.356, 1.98, 14.97], [6.086, 8.242, 21.956], [1.303, 1.51, 19.374], [9.573, 5.519, 21.759], [1.28, 8.63, 14.409], [7.863, 3.223, 18.372], [9.585, 2.993, 21.956], [2.585, 1.52, 23.342], [10.078, 0.567, 16.008], [4.335, 5.475, 23.714], [3.919, 1.811, 16.666], [7.773, 4.383, 20.1], [9.393, 7.284, 17.984], [8.416, 2.386, 16.62], [9.268, 1.997, 19.206], [4.49, 8.989, 16.072], [6.106, 5.129, 11.149], [9.71, 9.004, 15.024], [1.288, 9.986, 15.857], [9.707, 0.254, 19.699], [2.948, 5.925, 15.901], [3.554, 2.746, 12.766], [4.737, 4.413, 13.878], [5.193, 8.042, 14.256], [3.047, 8.047, 13.434], [2.394, 2.391, 15.672], [5.604, 0.35, 16.158], [6.045, 4.331, 18.08], [6.246, 7.155, 18.04], [0.795, 8.263, 17.632], [4.139, 1.468, 19.594], [9.004, 1.4, 14.499], [1.175, 6.399, 13.015]]}, "structure_after_r2SCAN": {"cell_angstrom": [10.5, 10.5, 29.0], "elements": "Si O O O O O O Si O Si O O Si O Si Si O O O O O O O Si O Si Si Si O Si O O Si O Si O O O Si Si O O O O O O Si Si O O O O O O Si Si O O O O O Si Si O O O O Si O Si O Si O Hf Hf O Hf Hf Hf O O Hf Hf O O Hf Hf O Hf O O O O O O O Hf O Hf Hf O O O Hf O O O O O O Hf O O Hf O O O Hf O O O Hf O O O Hf O Hf O O O O O O O Hf Hf O Hf Hf O O O O O O O Ga O O Ga Ga O Yb Yb O Ga Yb O O Yb O O O", "tags": "00010101010100010110011010101001110000010110100111100011001011001011111012222121222122121121212221111221221122111111122222211221112121211221211111111111111111111111", "positions_angstrom": [[4.192, 7.309, 6.35], [10.113, 2.678, 7.026], [5.676, 0.878, 5.228], [5.27, 8.785, 10.067], [7.445, 2.252, 6.734], [6.627, 5.632, 12.869], [2.158, 2.069, 6.505], [8.1, 5.462, 13.582], [2.629, 6.923, 6.123], [8.6, 8.463, 14.091], [1.363, 6.406, 8.451], [2.487, 7.138, 10.755], [7.486, 5.762, 8.685], [6.693, 7.176, 8.572], [5.198, 10.013, 6.048], [8.413, 0.28, 9.868], [8.448, 8.192, 6.484], [1.664, 1.85, 11.123], [8.876, 8.523, 12.479], [10.499, 6.681, 6.083], [5.989, 3.708, 5.361], [3.891, 5.449, 12.437], [10.502, 7.912, 10.36], [3.377, 1.341, 7.301], [0.886, 9.25, 12.475], [1.363, 6.176, 6.823], [8.112, 2.432, 14.738], [5.959, 2.256, 6.111], [3.022, 4.113, 15.06], [1.162, 3.162, 7.187], [6.44, 9.789, 7.069], [1.009, 3.735, 12.769], [1.086, 6.745, 9.99], [9.692, 10.434, 10.809], [8.837, 1.728, 7.331], [5.156, 6.067, 5.991], [8.263, 9.516, 8.887], [6.666, 4.734, 7.731], [5.213, 7.354, 9.188], [0.438, 5.149, 12.265], [4.788, 8.552, 5.444], [5.786, 3.345, 11.812], [4.909, 6.078, 10.105], [4.737, 2.256, 7.211], [7.076, 0.252, 10.763], [1.644, 3.34, 8.742], [6.424, 5.077, 6.137], [5.702, 9.931, 11.147], [5.724, 9.279, 12.609], [7.343, 9.235, 14.775], [3.784, 3.025, 10.184], [8.926, 6.031, 8.001], [8.643, 1.626, 8.939], [3.774, 10.405, 6.717], [4.576, 2.345, 11.415], [1.9, 2.394, 12.646], [4.245, 7.67, 7.948], [7.83, 5.786, 5.636], [4.704, 0.764, 11.218], [1.404, 4.589, 6.5], [7.61, 5.161, 10.162], [10.125, 9.031, 11.5], [8.938, 6.659, 6.491], [8.978, 0.225, 6.719], [9.92, 10.124, 17.424], [2.813, 1.052, 8.798], [0.594, 5.343, 10.678], [2.397, 2.309, 9.728], [1.699, 1.54, 14.011], [2.889, 6.673, 12.255], [9.41, 5.375, 12.671], [8.029, 9.513, 7.277], [8.168, 7.058, 19.593], [9.934, 1.584, 22.943], [4.686, 9.417, 21.842], [1.188, 7.978, 23.366], [6.435, 1.582, 22.944], [0.914, 3.134, 18.232], [9.934, 6.833, 22.942], [4.77, 9.535, 19.696], [2.936, 8.3, 21.55], [8.184, 9.42, 21.845], [2.936, 6.83, 22.939], [4.749, 4.333, 19.684], [1.182, 5.537, 23.309], [1.185, 4.166, 21.84], [9.977, 5.961, 19.211], [8.18, 5.54, 23.315], [2.891, 0.135, 19.311], [1.037, 9.602, 19.692], [8.186, 2.732, 23.369], [1.668, 7.122, 15.615], [6.436, 3.052, 21.554], [2.999, 9.324, 17.843], [8.187, 7.981, 23.37], [4.685, 7.978, 23.368], [8.184, 4.17, 21.843], [4.674, 6.882, 19.458], [8.135, 8.434, 18.11], [6.259, 0.395, 19.298], [8.18, 9.881, 19.617], [2.936, 3.05, 21.548], [4.683, 2.729, 23.368], [4.697, 8.206, 17.732], [8.18, 0.29, 23.318], [9.923, 0.33, 21.358], [4.804, 5.976, 14.988], [8.177, 6.872, 14.428], [1.188, 2.728, 23.367], [2.931, 0.326, 21.357], [2.99, 5.653, 19.181], [8.082, 4.068, 14.428], [1.329, 6.829, 18.99], [4.808, 3.081, 17.989], [1.124, 4.457, 19.772], [3.525, 6.538, 17.376], [1.034, 2.122, 16.446], [1.186, 9.416, 21.841], [9.934, 8.304, 21.554], [6.431, 0.329, 21.358], [1.182, 0.287, 23.31], [4.685, 4.167, 21.841], [2.932, 5.576, 21.356], [6.674, 2.035, 18.32], [6.423, 9.854, 17.577], [6.436, 6.83, 22.942], [6.429, 5.579, 21.356], [6.423, 5.831, 19.236], [9.913, 4.527, 17.762], [2.866, 3.932, 17.92], [4.686, 0.287, 23.313], [6.566, 1.979, 14.582], [6.436, 8.303, 21.554], [1.534, 1.53, 19.135], [9.923, 5.58, 21.357], [1.555, 8.552, 14.185], [8.206, 3.325, 17.99], [9.935, 3.054, 21.554], [2.936, 1.58, 22.941], [10.411, 0.602, 15.605], [4.685, 5.536, 23.312], [4.26, 1.892, 16.313], [8.127, 4.482, 19.71], [9.703, 7.361, 17.658], [8.606, 2.276, 16.302], [9.584, 2.113, 18.853], [4.772, 8.818, 15.747], [6.057, 5.071, 11.088], [9.965, 8.952, 14.83], [1.578, 9.937, 15.576], [10.111, 0.367, 19.301], [3.084, 5.888, 15.684], [3.567, 2.613, 12.741], [4.888, 4.213, 13.818], [5.502, 7.76, 14.036], [3.321, 7.892, 13.279], [2.632, 2.36, 15.49], [5.904, 0.154, 15.581], [6.396, 4.439, 17.665], [6.555, 7.267, 17.694], [1.08, 8.388, 17.391], [4.423, 1.487, 19.142], [9.25, 1.42, 14.138], [1.376, 6.331, 12.954]]}, "run_times": ["melt and quench of 2 cells with the learned potential PET-MAD, 64 runs (164 atoms): 2,583 to 5,877 s each on 4 vCPUs (AMD EPYC, Intel Xeon).", "r²SCAN relaxation in VASP, 128 runs (164 atoms): 961 to 6,635 s each on 16 vCPUs (AMD EPYC, Intel Xeon).", "HSE06 single point in VASP, 4 runs (164 atoms): 1,147 to 1,885 s each on 16 vCPUs (AMD EPYC, Intel Xeon)."]}